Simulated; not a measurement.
{"material": "amorphous Y₀.₉Hf₀.₁O₁.₅₅ on InAs", "family": "amorphous insulators on silicon, germanium and other cubic channels", "design": {"channel": "InAs", "host": "Y", "guest": "Hf", "share": 0.1, "nitrogen": 0}, "what": "one periodic stack of amorphous Y₀.₉Hf₀.₁O₁.₅₅ and InAs(001), with two interfaces", "formula": "Hf6In48Y52As40O102", "method": "A stack is periodic, with two abrupt interfaces on InAs(001), and has no native oxide, interlayer, hydrogen or fixed charge. Both of the channel's faces end in In. The insulator has just enough extra anions to take the electrons of the faces' cut bonds. The insulator was melted and quenched between the faces by the learned potential PET-MAD, with every mass set to 25 u, under restraints that keep the channel whole, its back bonds free of anions, the anions apart and the film unpolarised. Then r²SCAN relaxed it for up to about eight steps at one k-point, with the channel's inner planes held, and lined up the two sides by the potentials at their atoms. The insulator's edges are medians over 6 cells of the glass alone, which PET-MAD quenched and r²SCAN relaxed. They are from PBE0 with 1/ε∞ of exact exchange, in one snapshot of PET-MAD's zero-point and 300 K vibrations. The channel's edges are HSE06's at r²SCAN's lattice, with the valence edge raised as spin–orbit coupling raises r²SCAN's. The code is our DFT code, but for the channel's lattice and spin–orbit shift and the glass's ε∞, which are VASP's.", "check_against_measurements": {"summary": "This method failed its check, against internal photoemission from one group on 12 channels and photoemission from seven groups on silicon. Between channels, a change in the insulator's conduction edge over the channel's valence edge was 0.68 eV off (root mean square), where 0.5 was allowed and predicting no change gives 0.70. A change of insulator was 0.69 eV off for electrons, against 0.64, and 0.87 for holes, against 0.92. Without silica, both were about twice as far off as predicting no change. Against internal photoemission, the conduction edges of insulators other than silica lay 0.5 eV too low on silicon, on average, and 0.5 eV too high on germanium. Barriers for holes were 0.7 eV too high on average, and Al₂O₃'s and HfO₂'s on silicon 0.9 to 2.3 eV too high. Nine of the alloy channels weren't compared, SiGe among them. The channel's gap, which the barrier for electrons subtracts, is unchecked, as are the density, the permittivity and the bonds.", "properties": {}}, "caveats": ["The potential feels no long-range field, and it sets where the ions near the interface end up, and so the interface's dipole. Melting eight pairs again in r²SCAN moved their mean barriers by up to 0.7 eV, and the standard errors leave that out.", "A stack has a gap if r²SCAN gives it over 0.3 eV at its one k-point. The others are averaged in, and the mean is unsound if they are the majority.", "By our own rule, a cell is partly crystallised if its cations' strongest Bragg peak is over half a perfect crystal's. Glassy ones have 0.15 to 0.4 of it, and some lie between.", "The hybrid's gaps of these glasses can miss those of real films by about 2 eV either way. Silica's is 9.9 eV against a measured 8.9 (Afanas'ev and Stesmans, 2000)."], "this_stack": {"electron_barrier_ev": 2.835, "hole_barrier_ev": 2.675, "r2scan_gap_at_one_k_point_ev": 1.278}, "mean_of_all_stacks": {"electron_barrier_ev": 3.227, "hole_barrier_ev": 2.283, "percent_with_a_gap": 100.0}, "partly_crystallised": false, "strongest_bragg_peak_of_the_cations": 0.223, "mean_atom_of_the_channel_faces": {"bonds_to_insulator_anions": 2.312, "bonds_to_insulator_cations": 0.062, "bonds_along_the_face": 0.0, "share_with_under_four_bonds": 0.0}, "largest_force_left_ev_angstrom": 0.03, "quench_ps": 13.8, "structure_from_learned_potential": {"lattice_angstrom": [[12.219, 0.0, 0.0], [0.0, 12.219, 0.0], [0.0, 0.0, 33.128]], "sites_fractional": [["In", 0.0319, 0.0222, 0.4667], ["In", 0.2459, 0.2397, 0.4575], ["In", 0.9787, 0.4984, 0.4607], ["In", 0.2376, 0.7227, 0.4537], ["In", 0.5374, 0.0338, 0.4635], ["In", 0.7686, 0.251, 0.4619], ["In", 0.4876, 0.5128, 0.4613], ["In", 0.7081, 0.695, 0.4642], ["As", 0.1215, 0.3764, 0.4171], ["As", 0.3839, 0.1211, 0.4162], ["As", 0.1251, 0.8774, 0.4183], ["As", 0.3776, 0.6253, 0.4086], ["As", 0.6213, 0.3773, 0.4192], ["As", 0.8846, 0.1176, 0.4174], ["As", 0.6303, 0.8724, 0.4214], ["As", 0.8603, 0.6224, 0.4142], ["In", 0.0018, 0.2491, 0.3695], ["In", 0.2522, 0.9999, 0.3697], ["In", 0.9959, 0.7508, 0.3707], ["In", 0.2451, 0.4952, 0.3681], ["In", 0.5032, 0.2549, 0.37], ["In", 0.7522, 0.9967, 0.3707], ["In", 0.5072, 0.7595, 0.3686], ["In", 0.7413, 0.4936, 0.3686], ["As", 0.125, 0.125, 0.3227], ["As", 0.375, 0.375, 0.3227], ["As", 0.125, 0.625, 0.3227], ["As", 0.375, 0.875, 0.3227], ["As", 0.625, 0.125, 0.3227], ["As", 0.875, 0.375, 0.3227], ["As", 0.625, 0.625, 0.3227], ["As", 0.875, 0.875, 0.3227], ["In", 0.0, 0.0, 0.2766], ["In", 0.25, 0.25, 0.2766], ["In", 0.0, 0.5, 0.2766], ["In", 0.25, 0.75, 0.2766], ["In", 0.5, 0.0, 0.2766], ["In", 0.75, 0.25, 0.2766], ["In", 0.5, 0.5, 0.2766], ["In", 0.75, 0.75, 0.2766], ["As", 0.125, 0.375, 0.2305], ["As", 0.375, 0.125, 0.2305], ["As", 0.125, 0.875, 0.2305], ["As", 0.375, 0.625, 0.2305], ["As", 0.625, 0.375, 0.2305], ["As", 0.875, 0.125, 0.2305], ["As", 0.625, 0.875, 0.2305], ["As", 0.875, 0.625, 0.2305], ["In", 0.0, 0.25, 0.1844], ["In", 0.25, 0.0, 0.1844], ["In", 0.0, 0.75, 0.1844], ["In", 0.25, 0.5, 0.1844], ["In", 0.5, 0.25, 0.1844], ["In", 0.75, 0.0, 0.1844], ["In", 0.5, 0.75, 0.1844], ["In", 0.75, 0.5, 0.1844], ["As", 0.125, 0.125, 0.1383], ["As", 0.375, 0.375, 0.1383], ["As", 0.125, 0.625, 0.1383], ["As", 0.375, 0.875, 0.1383], ["As", 0.625, 0.125, 0.1383], ["As", 0.875, 0.375, 0.1383], ["As", 0.625, 0.625, 0.1383], ["As", 0.875, 0.875, 0.1383], ["In", 0.0046, 0.0014, 0.0896], ["In", 0.2441, 0.2543, 0.0896], ["In", 0.0047, 0.4911, 0.0898], ["In", 0.2429, 0.7525, 0.0925], ["In", 0.5019, 0.0026, 0.0937], ["In", 0.7515, 0.2515, 0.0896], ["In", 0.5012, 0.4964, 0.0945], ["In", 0.7582, 0.7436, 0.0927], ["As", 0.141, 0.3899, 0.0396], ["As", 0.3823, 0.1265, 0.0449], ["As", 0.1307, 0.8745, 0.0412], ["As", 0.3476, 0.595, 0.0513], ["As", 0.625, 0.387, 0.0443], ["As", 0.8911, 0.1397, 0.0398], ["As", 0.6339, 0.8786, 0.0515], ["As", 0.8742, 0.6156, 0.0432], ["In", 0.0204, 0.2753, 0.9898], ["In", 0.3011, 0.9679, 0.0021], ["In", 0.0081, 0.7311, 0.9977], ["In", 0.2798, 0.5177, 0.9781], ["In", 0.4798, 0.2807, 0.0014], ["In", 0.788, 0.9805, 0.0047], ["In", 0.4856, 0.7329, 0.0273], ["In", 0.7101, 0.5433, 0.9964], ["O", 0.6023, 0.3577, 0.8397], ["O", 0.141, 0.6004, 0.8604], ["O", 0.4877, 0.485, 0.5771], ["O", 0.1526, 0.7903, 0.7811], ["Hf", 0.6116, 0.0096, 0.8066], ["Y", 0.3379, 0.527, 0.8759], ["Y", 0.1013, 0.0229, 0.9097], ["O", 0.513, 0.3752, 0.6528], ["Hf", 0.9018, 0.211, 0.765], ["Y", 0.1629, 0.5682, 0.5285], ["O", 0.854, 0.3891, 0.4811], ["Y", 0.8006, 0.9561, 0.7348], ["O", 0.9435, 0.6244, 0.7893], ["O", 0.9698, 0.3913, 0.9473], ["O", 0.7626, 0.7717, 0.5987], ["Y", 0.2726, 0.1439, 0.7321], ["O", 0.9034, 0.0272, 0.6277], ["O", 0.5545, 0.7084, 0.6935], ["Y", 0.1586, 0.1628, 0.8222], ["O", 0.5367, 0.7883, 0.5701], ["O", 0.8893, 0.858, 0.9796], ["O", 0.3694, 0.485, 0.5093], ["Y", 0.5998, 0.7282, 0.63], ["Y", 0.3819, 0.9907, 0.8819], ["O", 0.4207, 0.8851, 0.6446], ["Y", 0.798, 0.598, 0.8928], ["O", 0.0191, 0.2763, 0.6686], ["Y", 0.8886, 0.6458, 0.5625], ["O", 0.9262, 0.6661, 0.9332], ["O", 0.3826, 0.4658, 0.8134], ["Y", 0.1583, 0.8446, 0.5486], ["O", 0.5597, 0.9867, 0.5246], ["O", 0.53, 0.5666, 0.8735], ["O", 0.3987, 0.3582, 0.8879], ["O", 0.1436, 0.651, 0.968], ["Y", 0.634, 0.4051, 0.6041], ["O", 0.5803, 0.1745, 0.7942], ["O", 0.1607, 0.029, 0.6994], ["O", 0.2408, 0.3121, 0.7102], ["O", 0.8936, 0.206, 0.8313], ["Y", 0.0822, 0.4017, 0.7078], ["O", 0.9512, 0.5405, 0.7081], ["Y", 0.0826, 0.9503, 0.7559], ["O", 0.7835, 0.0868, 0.784], ["Y", 0.5198, 0.9746, 0.6907], ["O", 0.0622, 0.6934, 0.5616], ["O", 0.5287, 0.2729, 0.5677], ["O", 0.8209, 0.4823, 0.5884], ["O", 0.5719, 0.6298, 0.495], ["O", 0.8258, 0.1968, 0.5246], ["O", 0.9098, 0.9943, 0.9056], ["O", 0.0839, 0.1924, 0.9378], ["Y", 0.0571, 0.473, 0.8187], ["O", 0.6701, 0.5645, 0.6424], ["O", 0.4022, 0.8344, 0.9844], ["Hf", 0.7194, 0.2328, 0.8297], ["O", 0.3413, 0.3496, 0.9762], ["O", 0.0976, 0.3193, 0.8522], ["Y", 0.3502, 0.4864, 0.6361], ["Y", 0.1037, 0.7776, 0.8482], ["O", 0.0277, 0.2614, 0.5674], ["O", 0.3822, 0.5433, 0.7015], ["O", 0.1402, 0.1364, 0.4874], ["O", 0.9303, 0.4782, 0.8702], ["O", 0.2089, 0.4503, 0.9223], ["O", 0.0482, 0.1347, 0.764], ["Y", 0.8712, 0.8533, 0.6446], ["Y", 0.1261, 0.6613, 0.627], ["O", 0.9905, 0.5064, 0.5276], ["O", 0.2731, 0.7207, 0.5174], ["Y", 0.729, 0.096, 0.6389], ["O", 0.7769, 0.7734, 0.7469], ["O", 0.4955, 0.8564, 0.9029], ["O", 0.4684, 0.9471, 0.8228], ["O", 0.7676, 0.0099, 0.5672], ["Y", 0.424, 0.6423, 0.5538], ["Y", 0.5992, 0.8315, 0.9531], ["O", 0.7041, 0.0747, 0.8549], ["O", 0.0761, 0.8363, 0.9145], ["O", 0.7309, 0.773, 0.9102], ["Y", 0.5814, 0.7532, 0.8575], ["O", 0.2902, 0.9612, 0.5414], ["Y", 0.1293, 0.2993, 0.6185], ["Y", 0.3361, 0.8551, 0.7915], ["Y", 0.5542, 0.5193, 0.8078], ["Y", 0.3316, 0.4247, 0.7511], ["O", 0.6548, 0.5747, 0.7554], ["O", 0.3103, 0.3304, 0.5997], ["O", 0.762, 0.3172, 0.7774], ["O", 0.2646, 0.9693, 0.9398], ["O", 0.3147, 0.2493, 0.5164], ["O", 0.9154, 0.792, 0.8569], ["O", 0.2534, 0.1313, 0.8776], ["Hf", 0.399, 0.3581, 0.5496], ["O", 0.1482, 0.4714, 0.6477], ["O", 0.3494, 0.6236, 0.9325], ["O", 0.4323, 0.6501, 0.6267], ["Y", 0.8828, 0.0096, 0.8388], ["Y", 0.0064, 0.0978, 0.6742], ["Y", 0.0806, 0.659, 0.7393], ["O", 0.739, 0.4166, 0.7004], ["O", 0.1176, 0.609, 0.4673], ["Y", 0.9315, 0.0917, 0.5648], ["Y", 0.5704, 0.5176, 0.6985], ["O", 0.5717, 0.2643, 0.9496], ["O", 0.9402, 0.6726, 0.633], ["O", 0.9566, 0.9201, 0.7011], ["Y", 0.6366, 0.2695, 0.7304], ["O", 0.1797, 0.8391, 0.6135], ["O", 0.627, 0.169, 0.4818], ["Y", 0.2522, 0.9893, 0.6432], ["O", 0.5699, 0.0637, 0.6087], ["Y", 0.2563, 0.2812, 0.9205], ["O", 0.2718, 0.8346, 0.8637], ["Y", 0.8917, 0.359, 0.545], ["Y", 0.4625, 0.197, 0.634], ["Y", 0.8232, 0.4887, 0.7536], ["O", 0.6049, 0.6747, 0.9869], ["O", 0.6744, 0.995, 0.958], ["O", 0.494, 0.1305, 0.8787], ["O", 0.3834, 0.094, 0.6849], ["O", 0.9221, 0.8997, 0.7863], ["Y", 0.9402, 0.3034, 0.8901], ["O", 0.7354, 0.248, 0.6019], ["Y", 0.596, 0.7605, 0.7528], ["Y", 0.6556, 0.145, 0.5471], ["O", 0.6969, 0.8639, 0.8192], ["Hf", 0.8344, 0.7505, 0.8029], ["O", 0.3468, 0.0951, 0.6], ["O", 0.7099, 0.5003, 0.9358], ["O", 0.1581, 0.5104, 0.7605], ["Hf", 0.8966, 0.833, 0.9182], ["O", 0.7283, 0.6439, 0.8327], ["O", 0.4891, 0.7073, 0.8032], ["O", 0.1278, 0.1094, 0.616], ["Y", 0.0545, 0.5397, 0.9216], ["O", 0.2601, 0.5759, 0.5849], ["O", 0.798, 0.7388, 0.5154], ["O", 0.8513, 0.1432, 0.7113], ["O", 0.2451, 0.0116, 0.7808], ["Y", 0.4471, 0.9536, 0.5763], ["O", 0.4151, 0.8486, 0.7326], ["O", 0.9703, 0.3662, 0.7651], ["O", 0.6025, 0.1474, 0.6842], ["Y", 0.5855, 0.4001, 0.9053], ["Y", 0.4395, 0.2621, 0.8323], ["O", 0.5151, 0.3888, 0.748], ["O", 0.0659, 0.0155, 0.8447], ["Y", 0.6943, 0.8594, 0.5459], ["O", 0.3031, 0.2433, 0.7895], ["O", 0.1855, 0.7033, 0.6888], ["Y", 0.8428, 0.525, 0.6534], ["Y", 0.6425, 0.1289, 0.9159], ["O", 0.7471, 0.272, 0.89], ["O", 0.6147, 0.9539, 0.749], ["Y", 0.218, 0.1186, 0.5494], ["Y", 0.2655, 0.778, 0.9341], ["O", 0.7154, 0.9214, 0.6702], ["Y", 0.3691, 0.7303, 0.6836], ["O", 0.036, 0.9783, 0.5309]]}, "structure_after_r2scan": {"lattice_angstrom": [[12.219, 0.0, 0.0], [0.0, 12.219, 0.0], [0.0, 0.0, 33.128]], "sites_fractional": [["In", 0.0309, 0.0224, 0.4671], ["In", 0.2438, 0.2403, 0.4575], ["In", 0.9751, 0.5, 0.4604], ["In", 0.2353, 0.7212, 0.4538], ["In", 0.5349, 0.0344, 0.4634], ["In", 0.7694, 0.2486, 0.4619], ["In", 0.4875, 0.5147, 0.4613], ["In", 0.7088, 0.6983, 0.4635], ["As", 0.1191, 0.376, 0.4172], ["As", 0.3816, 0.1213, 0.4161], ["As", 0.124, 0.8771, 0.4184], ["As", 0.376, 0.6251, 0.4085], ["As", 0.6198, 0.376, 0.42], ["As", 0.8844, 0.115, 0.4172], ["As", 0.6282, 0.8734, 0.4211], ["As", 0.8585, 0.6248, 0.4134], ["In", 0.0009, 0.2478, 0.3699], ["In", 0.2511, 0.9991, 0.37], ["In", 0.996, 0.7507, 0.371], ["In", 0.2439, 0.4939, 0.3686], ["In", 0.5023, 0.2542, 0.3704], ["In", 0.7507, 0.9956, 0.3709], ["In", 0.5062, 0.7585, 0.369], ["In", 0.7398, 0.4924, 0.3692], ["As", 0.125, 0.125, 0.3227], ["As", 0.375, 0.375, 0.3227], ["As", 0.125, 0.625, 0.3227], ["As", 0.375, 0.875, 0.3227], ["As", 0.625, 0.125, 0.3227], ["As", 0.875, 0.375, 0.3227], ["As", 0.625, 0.625, 0.3227], ["As", 0.875, 0.875, 0.3227], ["In", 0.0, 0.0, 0.2766], ["In", 0.25, 0.25, 0.2766], ["In", 0.0, 0.5, 0.2766], ["In", 0.25, 0.75, 0.2766], ["In", 0.5, 0.0, 0.2766], ["In", 0.75, 0.25, 0.2766], ["In", 0.5, 0.5, 0.2766], ["In", 0.75, 0.75, 0.2766], ["As", 0.125, 0.375, 0.2305], ["As", 0.375, 0.125, 0.2305], ["As", 0.125, 0.875, 0.2305], ["As", 0.375, 0.625, 0.2305], ["As", 0.625, 0.375, 0.2305], ["As", 0.875, 0.125, 0.2305], ["As", 0.625, 0.875, 0.2305], ["As", 0.875, 0.625, 0.2305], ["In", 0.0, 0.25, 0.1844], ["In", 0.25, 0.0, 0.1844], ["In", 0.0, 0.75, 0.1844], ["In", 0.25, 0.5, 0.1844], ["In", 0.5, 0.25, 0.1844], ["In", 0.75, 0.0, 0.1844], ["In", 0.5, 0.75, 0.1844], ["In", 0.75, 0.5, 0.1844], ["As", 0.125, 0.125, 0.1383], ["As", 0.375, 0.375, 0.1383], ["As", 0.125, 0.625, 0.1383], ["As", 0.375, 0.875, 0.1383], ["As", 0.625, 0.125, 0.1383], ["As", 0.875, 0.375, 0.1383], ["As", 0.625, 0.625, 0.1383], ["As", 0.875, 0.875, 0.1383], ["In", 0.004, 0.0023, 0.0891], ["In", 0.2445, 0.2539, 0.0893], ["In", 0.0038, 0.4922, 0.0894], ["In", 0.2423, 0.7531, 0.0919], ["In", 0.5017, 0.003, 0.0933], ["In", 0.7526, 0.2506, 0.0894], ["In", 0.5016, 0.4961, 0.0938], ["In", 0.7574, 0.7441, 0.0924], ["As", 0.1428, 0.3925, 0.0399], ["As", 0.3833, 0.1284, 0.044], ["As", 0.1293, 0.8751, 0.0404], ["As", 0.346, 0.5944, 0.051], ["As", 0.6281, 0.3883, 0.0439], ["As", 0.8927, 0.1424, 0.0391], ["As", 0.6323, 0.8779, 0.0509], ["As", 0.8732, 0.6169, 0.0426], ["In", 0.0222, 0.2798, 0.9889], ["In", 0.3006, 0.9691, 0.0017], ["In", 0.0061, 0.7318, 0.9961], ["In", 0.2807, 0.5227, 0.9769], ["In", 0.4808, 0.2847, 0.0011], ["In", 0.7863, 0.9818, 0.0057], ["In", 0.483, 0.7332, 0.0255], ["In", 0.7091, 0.5463, 0.9955], ["O", 0.5996, 0.3622, 0.839], ["O", 0.1394, 0.6057, 0.8598], ["O", 0.4794, 0.4897, 0.5784], ["O", 0.1503, 0.7951, 0.781], ["Hf", 0.61, 0.0139, 0.8066], ["Y", 0.3364, 0.5309, 0.8752], ["Y", 0.1023, 0.028, 0.9092], ["O", 0.5087, 0.3795, 0.6526], ["Hf", 0.8989, 0.2156, 0.7649], ["Y", 0.1542, 0.5721, 0.5292], ["O", 0.853, 0.3889, 0.48], ["Y", 0.7977, 0.9608, 0.7349], ["O", 0.9405, 0.6286, 0.7892], ["O", 0.9706, 0.3952, 0.9467], ["O", 0.7553, 0.777, 0.5988], ["Y", 0.2677, 0.1489, 0.7314], ["O", 0.8974, 0.0328, 0.6276], ["O", 0.5497, 0.7123, 0.6934], ["Y", 0.1578, 0.1669, 0.8216], ["O", 0.5296, 0.7911, 0.5697], ["O", 0.8868, 0.8606, 0.9793], ["O", 0.3697, 0.4892, 0.5088], ["Y", 0.5926, 0.7327, 0.6299], ["Y", 0.3828, 0.9957, 0.882], ["O", 0.4175, 0.8894, 0.6445], ["Y", 0.7977, 0.6028, 0.8928], ["O", 0.0155, 0.2807, 0.6685], ["Y", 0.8825, 0.6506, 0.563], ["O", 0.9274, 0.6709, 0.9328], ["O", 0.3794, 0.4711, 0.8128], ["Y", 0.1533, 0.8489, 0.5488], ["O", 0.5547, 0.9902, 0.5246], ["O", 0.5281, 0.5708, 0.8728], ["O", 0.3978, 0.3626, 0.887], ["O", 0.1439, 0.6531, 0.967], ["Y", 0.6286, 0.4103, 0.6039], ["O", 0.5789, 0.1789, 0.7939], ["O", 0.1567, 0.0332, 0.6989], ["O", 0.237, 0.3171, 0.7091], ["O", 0.8914, 0.2101, 0.8308], ["Y", 0.0781, 0.4074, 0.7075], ["O", 0.9471, 0.5463, 0.7078], ["Y", 0.0798, 0.9547, 0.7557], ["O", 0.7815, 0.0905, 0.7839], ["Y", 0.5157, 0.979, 0.6912], ["O", 0.0566, 0.6979, 0.5617], ["O", 0.5255, 0.2792, 0.5662], ["O", 0.8154, 0.4867, 0.5884], ["O", 0.5747, 0.6308, 0.4934], ["O", 0.8219, 0.2006, 0.5243], ["O", 0.9103, 0.0001, 0.9057], ["O", 0.0863, 0.197, 0.9371], ["Y", 0.0551, 0.4781, 0.8182], ["O", 0.6639, 0.5689, 0.6419], ["O", 0.4003, 0.836, 0.9832], ["Hf", 0.7171, 0.237, 0.8297], ["O", 0.3438, 0.355, 0.9752], ["O", 0.0946, 0.3238, 0.8509], ["Y", 0.3454, 0.49, 0.6362], ["Y", 0.1027, 0.7837, 0.848], ["O", 0.0234, 0.2666, 0.5669], ["O", 0.378, 0.5472, 0.7012], ["O", 0.139, 0.1364, 0.487], ["O", 0.9293, 0.4825, 0.8698], ["O", 0.209, 0.4533, 0.9214], ["O", 0.045, 0.1391, 0.7635], ["Y", 0.8647, 0.859, 0.6446], ["Y", 0.12, 0.6654, 0.6273], ["O", 0.9819, 0.5121, 0.5274], ["O", 0.2659, 0.7235, 0.5174], ["Y", 0.7244, 0.1029, 0.6396], ["O", 0.7746, 0.7777, 0.7469], ["O", 0.5007, 0.8655, 0.902], ["O", 0.4642, 0.9562, 0.8218], ["O", 0.7638, 0.0131, 0.5661], ["Y", 0.4144, 0.6465, 0.5552], ["Y", 0.6017, 0.8358, 0.9527], ["O", 0.703, 0.0792, 0.8548], ["O", 0.0755, 0.8415, 0.9145], ["O", 0.7316, 0.777, 0.9098], ["Y", 0.5808, 0.7555, 0.8577], ["O", 0.2848, 0.9649, 0.5425], ["Y", 0.1243, 0.3043, 0.6185], ["Y", 0.3335, 0.8605, 0.7916], ["Y", 0.551, 0.5237, 0.8075], ["Y", 0.3279, 0.4283, 0.7509], ["O", 0.651, 0.5796, 0.7551], ["O", 0.3052, 0.3339, 0.5996], ["O", 0.7597, 0.3218, 0.7772], ["O", 0.2653, 0.9742, 0.9393], ["O", 0.3092, 0.2545, 0.5164], ["O", 0.9145, 0.7998, 0.8564], ["O", 0.2536, 0.1361, 0.8767], ["Hf", 0.3948, 0.363, 0.5497], ["O", 0.1409, 0.4763, 0.647], ["O", 0.3487, 0.6285, 0.9315], ["O", 0.4244, 0.6551, 0.6268], ["Y", 0.8824, 0.0135, 0.8389], ["Y", 0.0018, 0.1019, 0.6742], ["Y", 0.0764, 0.6639, 0.7394], ["O", 0.7353, 0.4225, 0.7004], ["O", 0.1167, 0.6057, 0.4666], ["Y", 0.9267, 0.0958, 0.5648], ["Y", 0.5662, 0.522, 0.6985], ["O", 0.5711, 0.2684, 0.949], ["O", 0.9334, 0.6772, 0.6322], ["O", 0.9527, 0.9253, 0.7005], ["Y", 0.6337, 0.2747, 0.7305], ["O", 0.1743, 0.8438, 0.6135], ["O", 0.6262, 0.1682, 0.4808], ["Y", 0.2481, 0.9938, 0.643], ["O", 0.5662, 0.07, 0.6081], ["Y", 0.2579, 0.2847, 0.9204], ["O", 0.2709, 0.8401, 0.8635], ["Y", 0.8862, 0.3629, 0.5451], ["Y", 0.4584, 0.2016, 0.6343], ["Y", 0.8201, 0.4937, 0.7536], ["O", 0.6024, 0.6759, 0.9853], ["O", 0.6757, 0.9989, 0.958], ["O", 0.4942, 0.1366, 0.8788], ["O", 0.3785, 0.098, 0.6843], ["O", 0.9199, 0.9042, 0.7857], ["Y", 0.9387, 0.3081, 0.8893], ["O", 0.7304, 0.253, 0.6013], ["Y", 0.5934, 0.7648, 0.7527], ["Y", 0.6511, 0.1485, 0.547], ["O", 0.694, 0.8672, 0.8189], ["Hf", 0.8322, 0.7559, 0.8029], ["O", 0.3429, 0.1001, 0.5999], ["O", 0.7085, 0.5044, 0.9349], ["O", 0.155, 0.515, 0.7598], ["Hf", 0.8969, 0.8387, 0.9182], ["O", 0.7277, 0.6479, 0.8327], ["O", 0.4877, 0.713, 0.8031], ["O", 0.1232, 0.1139, 0.6155], ["Y", 0.055, 0.5426, 0.9205], ["O", 0.2537, 0.5796, 0.5847], ["O", 0.7934, 0.7431, 0.5154], ["O", 0.8471, 0.1483, 0.7111], ["O", 0.2414, 0.0173, 0.7801], ["Y", 0.4427, 0.9581, 0.5766], ["O", 0.4119, 0.8534, 0.7326], ["O", 0.9671, 0.371, 0.7643], ["O", 0.5969, 0.1527, 0.6843], ["Y", 0.5841, 0.4035, 0.9047], ["Y", 0.4379, 0.2657, 0.8319], ["O", 0.5116, 0.3935, 0.7477], ["O", 0.0654, 0.0188, 0.8441], ["Y", 0.6885, 0.8626, 0.5458], ["O", 0.3013, 0.2486, 0.7885], ["O", 0.1808, 0.7065, 0.6886], ["Y", 0.8371, 0.5295, 0.6534], ["Y", 0.6433, 0.1323, 0.9162], ["O", 0.7456, 0.277, 0.8896], ["O", 0.6122, 0.9582, 0.749], ["Y", 0.2143, 0.1236, 0.55], ["Y", 0.263, 0.7815, 0.934], ["O", 0.7109, 0.9281, 0.6702], ["Y", 0.3643, 0.7345, 0.6841], ["O", 0.0313, 0.9818, 0.5309]]}, "definitions": "The barrier for holes is the channel's valence edge less the insulator's, and that for electrons is the insulator's conduction edge less the channel's. By our own rule, the glass's valence edge passes over one filled level for every 20 anions, which in oxides usually puts it 0.2 to 0.7 eV under the highest, and with nitrogen can put it further. Its conduction edge passes over up to as many empty levels that are spread over fewer than ten atoms.", "run_times": ["r²SCAN and HSE06 on the channel's crystal in our DFT code (8 atoms): 52 s on 16 vCPUs (AMD EPYC).", "melt, quench and vibrations of the glass with PET-MAD, 6 runs (102 atoms): 1,525 to 1,653 s each on 4 vCPUs (AMD EPYC).", "r²SCAN relaxation of the glass in our DFT code, 6 runs (102 atoms): 103 to 610 s each on 16 vCPUs (AMD EPYC, Intel Xeon).", "levels of the glass in our DFT code, once with HSE06 and twice with dielectric-dependent PBE0, 6 runs (102 atoms): 237 to 523 s each on 16 vCPUs (AMD EPYC).", "melt and quench of the insulator on the channel with PET-MAD, 10 runs (248 atoms): 1,187 to 2,760 s each on 16 vCPUs (AMD EPYC).", "r²SCAN relaxation of the stack in our DFT code, 10 runs (248 atoms): 306 to 734 s each on 16 vCPUs (AMD EPYC, Intel Xeon)."]}